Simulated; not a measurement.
{"molecule": "B(SH)2", "what": "The cross section and rate for the ionisation of bis(sulfanyl)boron by electrons, with its polarisability, in the gas", "formula": "H2BS2", "ligands": {"SH": "sulfanyl"}, "about": "Each species is calculated as one molecule in vacuum, in its lowest form found. Molecules are chosen to fill series, and some have never been made.", "series": ["The ions of M(SH)2, in the gas", "The ions of BX2, in the gas", "The ions of B(SH)ₙ, in the gas"], "method": {"structure": "The lowest form found of the neutral, a doublet, from starts that the learned potential OrbMol-v2 proposed. It was relaxed in ωB97X-D3(BJ), in PySCF.", "cross_section": "The binary-encounter-Bethe (BEB) model of Kim and Rudd (Phys. Rev. A 50, 3954), a formula with no fitted constant, on the binding and kinetic energies of Hartree–Fock orbitals from PySCF 2.15.1. Those are in def2-TZVP. The level with the largest share (97%) of the orbital that ωB97X-D3(BJ)'s ion lacks is moved to ωB97M-V's vertical ionisation energy, as is any that lies above that, and the others keep Hartree–Fock's energies, which are often too deep. The rates depend strongly on those levels, so they're rougher than the peak. It's the total over all the ions that a collision gives, but leaves out excitation followed by autoionisation. Orbitals of like energies are listed together. Atoms beyond Ne have that basis uncontracted, and SBKJC core potentials, after Huo and Kim (Chem. Phys. Lett. 319, 576). Ionisation from those cores is left out.", "on_G₀W₀'s_levels": "The same sum, on ωB97X-D3(BJ)'s orbitals in that basis, with their binding energies from PySCF's G₀W₀ (density-fitted, by analytic continuation), and with no level moved. Each estimates a band of the photoelectron spectrum, without spin–orbit coupling, though beyond about 20 eV a real band often breaks up into satellites. Levels that DFT puts deeper than 40 eV only keep DFT's energies, and are marked so. A level's make-up is Löwdin's, in the free atoms' orbitals. Each spin has levels of its own, which only roughly stand for the ion's multiplets.", "dipole_and_polarisability": "ωB97M-V without its VV10 term, in PySCF, with all electrons in x2c-TZVPPall and diffuse functions. The polarisability is the electronic part alone, from the dipole in small static fields."}, "checks_against_measurements": ["On 13 measured peak cross sections of main-group molecules (etchants, CO2 and halides of Si, Ga, Ge and Sn), BEB on Hartree–Fock's levels is off by a mean of 1.54 Å² (20.6%), and it misses the limits that were set beforehand (20% in values, 50% in their differences, and 85% of those with the right sign). Its mean signed error is -9.8%, and its largest is 3.71 Å². Its differences between related molecules are 38% off, and 10 of the 11 that are clearly not zero have the right sign. On those 13, BEB on G₀W₀'s levels is off by 22.7%, and misses the limits too. On 7 more (alcohols, oxides of nitrogen and C2H2), which are too few to judge, the two are off by 12.5% and 20.6%, or 16.1% and 19.5% with a rough value for SiMe4.", "The rates, and the cross sections away from the peak, aren't checked.", "On 240 measured photoelectron bands up to 20 eV, of 50 small closed-shell molecules with no metal (matched in order), G₀W₀ is off by a mean of 0.24 eV (1.6%) and at most 1.0 eV, which passes the limit of 3% that was set beforehand. On 58 measured first bands of closed shells, many with heavy atoms, G₀W₀ is off by a mean of 0.15 eV (1.3%) and at most 0.5 eV, which passes the limit of 3% that was set beforehand. Radicals' aren't checked.", "On 16 measured polarisabilities (of hydrides, halides, three metallocenes and OsO4), ωB97M-V is off by a mean of 0.31 Å³ (3.6%), which passes the limit of 6% that was set beforehand, as do its trends. It had no case like this one, so this counts as unchecked."], "vertical_ionisation_energy_eV": {"ωB97M-V": 7.95, "PBE0-D3(BJ)": 8.17, "r²SCAN-D4": 8.19, "B2GP-PLYP-D3(BJ)": 8.02, "CCSD(T)": 8.03}, "Hartree–Fock_orbitals_[binding_eV,kinetic_eV,electrons]": [[9.2, 23.6, 1, "moved to the ionisation energy"], [10.3, 18.7, 2], [12.0, 16.6, 2], [13.0, 20.7, 1], [13.5, 20.6, 1], [13.8, 19.8, 1], [15.0, 21.6, 2], [15.2, 19.3, 1], [17.5, 22.0, 1], [18.3, 23.1, 1], [26.6, 12.9, 2], [27.7, 13.8, 2], [208.5, 296.8, 2]], "BEB_cross_section_Å²": {"8 eV": 0.00658, "10 eV": 0.287, "12 eV": 0.835, "15 eV": 2.15, "20 eV": 4.58, "30 eV": 7.56, "50 eV": 9.62, "70 eV": 9.76, "100 eV": 9.13, "200 eV": 6.83, "500 eV": 3.82, "1000 eV": 2.27}, "its_peak": {"eV": 62, "Å²": 9.8}, "BEB_rate_coefficient_for_Maxwellian_electrons_m³_per_s": {"kT = 2 eV": {"value": 4.8e-16, "with_the_methods'_highest_and_lowest_ionisation_energies": [4.3e-16, 4.8e-16]}, "kT = 3 eV": {"value": 3.1e-15, "with_the_methods'_highest_and_lowest_ionisation_energies": [3e-15, 3.1e-15]}, "kT = 5 eV": {"value": 1.7e-14, "with_the_methods'_highest_and_lowest_ionisation_energies": [1.7e-14, 1.7e-14]}, "kT = 10 eV": {"value": 7.9e-14, "with_the_methods'_highest_and_lowest_ionisation_energies": [7.8e-14, 7.9e-14]}}, "on_G₀W₀'s_levels": {"G₀W₀_levels_[binding_eV,kinetic_eV,electrons,make-up]": [[8.3, 24.0, 1, "48% B 2p, 20% S 3p"], [10.1, 19.1, 2, "99% S 3p"], [11.6, 16.9, 2, "74% S 3p, 24% B 2p"], [12.5, 20.9, 1, "78% S 3p"], [12.8, 21.0, 1, "78% S 3p"], [13.3, 20.1, 1, "68% S 3p"], [14.1, 20.7, 2, "56% S 3p"], [14.4, 21.6, 1, "54% S 3p, 32% H 1s"], [16.6, 22.3, 1, "53% S 3p, 23% H 1s"], [16.9, 22.9, 1, "52% S 3p, 22% H 1s"], [23.0, 13.0, 2, "64% S 3s, 20% B 2p"], [23.8, 13.9, 2, "62% S 3s"], [188.0, 296.4, 2, "100% B 1s", "DFT's"]], "BEB_cross_section_Å²": {"10 eV": 0.214, "12 eV": 0.833, "15 eV": 2.34, "20 eV": 4.94, "30 eV": 8.2, "50 eV": 10.3, "70 eV": 10.4, "100 eV": 9.72, "200 eV": 7.23, "500 eV": 4.03, "1000 eV": 2.39}, "its_peak": {"eV": 61, "Å²": 10.5}, "BEB_rate_coefficient_for_Maxwellian_electrons_m³_per_s": {"kT = 2 eV": 4.6e-16, "kT = 3 eV": 3.2e-15, "kT = 5 eV": 1.8e-14, "kT = 10 eV": 8.5e-14}, "agreement": "Its first level, at 8.29 eV, is 4% above ωB97M-V's vertical ionisation energy. Its peak is 7% above that on Hartree–Fock's levels, and its rate at kT = 3 eV is 3% above theirs."}, "in_ωB97M-V": {"dipole_moment_D": 0.87, "mean_polarisability_Å³": 9.05}, "atoms_in_ωB97X-D3(BJ)_Å": "B 0.000 0.000 0.000; S 1.674 -0.443 0.352; H 1.758 -1.486 -0.485; S -0.910 1.330 0.724; H -2.061 1.133 0.067", "run_times": ["ωB97X-D3(BJ) relaxations of a neutral species, with its vibrations, and its single points in four functionals and with spin–orbit coupling, and its ions at that structure, its Hartree–Fock orbitals and its dipole in small fields, in PySCF (5 atoms): 140 s on 4 vCPUs (AMD EPYC).", "ωB97X-D3(BJ) single points of a neutral and its cation, with the neutral's Hartree–Fock orbitals and G0W0 levels, in PySCF (5 atoms): 23 s on 4 vCPUs (AMD EPYC)."]}